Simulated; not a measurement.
{"formula": "Ti2VSbN", "space_group": "Cmcm", "property": "Bader charges", "method": {"name": "r²SCAN, with Bader's analysis of the density", "program": "our DFT code", "known_error": "In our tests on over 100 crystals, our DFT code's and VASP's mean charges of an element differed by 0.01 e in the median, and by about 0.3 e at most, in perchlorates, where our DFT code's match a calculation with all the electrons."}, "notes": ["A Bader charge is not an oxidation state: in a salt it's usually smaller, and in an alloy it also counts how the atoms share the space.", "Our own script averages the atoms' charges, and gives any maximum of the density on a bond between two like atoms of a non-metal or metalloid to those atoms.", "Electrons between the atoms, as in an electride, count as an atom's unless the density has a maximum there.", "The values leave out spin–orbit coupling.", "The remaining notes are on the crystal's structure and ground state.", "r²SCAN can give a metal moments that are too large, or that the real one lacks, and can choose the wrong order."], "structure": {"cell": {"a": 3.103, "b": 11.877, "c": 7.899}, "sites": [["Ti", "8f", 0, 0.3879, 0.0551], ["V", "4c", 0, 0.0374, 0.25], ["Sb", "4c", 0, 0.7337, 0.25], ["N", "4a", 0, 0, 0]], "relaxed_in": "r²SCAN", "starting_structure": "a calculated one, made by putting other elements into a structure from the Materials Project or the Crystallography Open Database and relaxing it with the learned potential PET-OMat"}, "values": {"mean_charges_e": {"Ti": 1.28, "V": 0.73, "Sb": -1.37, "N": -1.92}, "mean_basin_volumes_Å3": {"Ti": 10.8, "V": 12.2, "Sb": 27.5, "N": 11.4}}, "ground_state": {"method": "r²SCAN", "program": "our DFT code", "energy_above_hull_meV_per_atom": 80, "magnetic_order": "antiferromagnetic"}, "run_times": {"this_property": ["Our DFT code, r²SCAN single point with Bader charges (20 atoms, 320 k-points, spin-polarised): 69 s on 16 vCPUs (AMD EPYC)."]}}